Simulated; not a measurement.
{"material": "GaN with Ca on 4.17% of the cation sites and Hf on 4.17% of the cation sites, stress-free", "series": ["Wurtzites with 2 Ca on cation sites and 2 Hf on cation sites, in a cell of 48 formula units, stress-free: the host changes", "GaN with 2 X on cation sites and 2 Hf on cation sites, in a cell of 48 formula units, stress-free: the element X changes", "GaN with 2 Ca on cation sites and 2 X on cation sites, in a cell of 48 formula units, stress-free: the element X changes", "GaN with n Ca on cation sites and n Hf on cation sites, in a cell of 48 formula units, stress-free: the number n changes"], "method": "Plane-wave PAW DFT in our DFT code, with static nuclei, in a neutral periodic cell of 48 formula units, Ga44Ca2Hf2N48. Structures were searched with the learned potential PET-MAD, which also proposed the steps, and relaxed on r²SCAN+rVV10's forces at the k-point (¼, ¼, ¼). Values in r²SCAN, PBEsol and LDA are each relaxed again in that functional, on its own lattice, and HSE06's are single points on the r²SCAN+rVV10 structures. Energies, gaps and charges are taken on four k-points that include Γ, after a search for lower electronic states, which also tries spin in the main method, and in the others if the gap is narrow. A gap is between the last filled and the first empty level there, a defect's included. The smooth cutoff is centred at 570 eV, or 510 eV in HSE06. The cell's size and c/a are free, and it keeps its hexagonal or cubic shape. The cations are in one fixed quasi-random arrangement. Coordinations are Hoppe's effective ones, with their weighted bond lengths. The layered structure is the wurtzite's own cell, relaxed with each column's mean buckling held at zero, so it needn't be a minimum. Rock salt and zinc blende have a quasi-random arrangement of their own. Two cells' levels are lined up by the mean electrostatic potential at their N atoms. There is no vibrational, surface or interface energy.", "known_errors": ["The checks against measurements give mean differences, for r²SCAN+rVV10 unless another method is named. Our marks were set beforehand. A value's is in brackets, and changes between compositions or stresses have to be within 50% of their size, with 80% going the right way.", "The lattice constant a, against AlScN and GaScN films: 0.8% off on 13 values (mark 1%); the changes are 31% off; 9 of 9 go the right way. This met our marks.", "The ratio c/a, against AlScN, AlBN, GaScN and ZnMgO films: 0.9% off on 20 values (mark 1.5%); the changes are 33% off; 12 of 12 go the right way. This met our marks.", "The HSE06 gap, against AlScN, AlBN, AlYN and ZnMgO films: 12% off on 13 values (mark 10%); the changes are 39% off; 7 of 8 go the right way. This missed our marks.", "The dopant's share past which rock salt is lower than wurtzite, against where it first appears in films: 33% off on 4 values (mark 25%). This missed our marks. It's 49% against 35 to 40% in AlScN, 37% against 58% in ZnMgO, and 19% against 30% in AlCrN.", "Other dopants weren't checked, nor the effects of vacancies or strain.", "VASP's r²SCAN+rVV10 differs by 1% on 7 energies (of 339 meV per formula unit on average).", "In undoped crystals, on 33 energies (of 350 meV per formula unit on average), the differences from the RPA are 3% for r²SCAN+rVV10, 5% for r²SCAN, 9% for PBEsol, 6% for LDA and 4% for HSE06.", "A doped cell's stress-free phases are searched twice, the second time harder. So a lower form may remain.", "Another quasi-random arrangement of the dopants changed 36 energies between phases by 5% on average, and 27 meV per formula unit at most."], "energy_over_the_wurtzite_phase_meV_per_formula_unit": {"layered hexagonal (held flat)": {"r²SCAN+rVV10": 411.9, "r²SCAN": 419.1, "PBEsol": 389.7, "LDA": 403.5, "HSE06": 414.9, "methods_agree_on_the_sign": "yes"}, "rock salt": {"r²SCAN+rVV10": 736.8, "r²SCAN": 792.5, "PBEsol": 704.0, "LDA": 716.7, "HSE06": 802.4, "methods_agree_on_the_sign": "yes"}, "zinc blende": {"r²SCAN+rVV10": 34.2, "r²SCAN": 34.4, "PBEsol": 30.5, "LDA": 30.1, "HSE06": 39.6, "methods_agree_on_the_sign": "yes"}}, "lowest_of_these": {"r²SCAN+rVV10": "wurtzite", "r²SCAN": "wurtzite", "PBEsol": "wurtzite", "LDA": "wurtzite", "HSE06": "wurtzite"}, "changes": {"from": "GaN, stress-free", "the layered hexagonal (held flat) phase's energy over the wurtzite phase's, in meV per formula unit": {"r²SCAN+rVV10": -78.3, "r²SCAN": -76.3, "PBEsol": -78.4, "LDA": -83.5, "HSE06": -74.8, "methods_agree_on_the_sign": "yes"}, "the rock salt phase's energy over the wurtzite phase's, in meV per formula unit": {"r²SCAN+rVV10": -154.5, "r²SCAN": -154.6, "PBEsol": -156.5, "LDA": -163.9, "HSE06": -152.7, "methods_agree_on_the_sign": "yes"}, "the zinc blende phase's energy over the wurtzite phase's, in meV per formula unit": {"r²SCAN+rVV10": 20.5, "r²SCAN": 20.4, "PBEsol": 18.9, "LDA": 19.3, "HSE06": 20.7, "methods_agree_on_the_sign": "yes"}, "the wurtzite phase's gap, in eV": {"r²SCAN+rVV10": -0.12, "r²SCAN": -0.12, "PBEsol": -0.11, "LDA": -0.13, "HSE06": -0.1, "methods_agree_on_the_sign": "yes"}, "the wurtzite phase's last filled and first empty levels, in eV": {"HSE06": [-0.08, -0.18]}}, "phases": {"wurtzite": {"search": "PET-MAD relaxed 51 starts, of which 51 kept this phase, and r²SCAN+rVV10 refined 2.", "r²SCAN+rVV10": {"a_A": 3.218, "c_A": 5.204, "c_over_a": 1.617, "mean_u": 0.3786, "least_and_most_buckling_of_a_column_A": [0.48, 0.68], "volume_per_cation_site_A3": 23.34, "by_element": {"Ga": {"coordination": 4.0, "bond_A": 1.95, "bader_charge_e": 1.66}, "Ca": {"coordination": 4.0, "bond_A": 2.243, "bader_charge_e": 1.45}, "Hf": {"coordination": 4.0, "bond_A": 2.039, "bader_charge_e": 2.35}, "N": {"coordination": 3.9, "bond_A": 1.956, "bader_charge_e": -1.68}}}, "r²SCAN": {"a_A": 3.226, "c_A": 5.215}, "PBEsol": {"a_A": 3.223, "c_A": 5.213}, "LDA": {"a_A": 3.193, "c_A": 5.167}, "gap_eV": {"r²SCAN+rVV10": 2.25, "r²SCAN": 2.24, "PBEsol": 1.78, "LDA": 2.0, "HSE06": 3.16}}, "layered hexagonal (held flat)": {"r²SCAN+rVV10": {"a_A": 3.351, "c_A": 4.683, "c_over_a": 1.398, "mean_u": 0.5, "least_and_most_buckling_of_a_column_A": [0.0, 0.0], "volume_per_cation_site_A3": 22.76, "by_element": {"Ga": {"coordination": 3.6, "bond_A": 1.952, "bader_charge_e": 1.69}, "Ca": {"coordination": 4.6, "bond_A": 2.249, "bader_charge_e": 1.42}, "Hf": {"coordination": 4.6, "bond_A": 2.089, "bader_charge_e": 2.39}, "N": {"coordination": 3.6, "bond_A": 1.962, "bader_charge_e": -1.71}}}, "r²SCAN": {"a_A": 3.351, "c_A": 4.728}, "PBEsol": {"a_A": 3.356, "c_A": 4.692}, "LDA": {"a_A": 3.327, "c_A": 4.643}, "gap_eV": {"r²SCAN+rVV10": 1.8, "r²SCAN": 1.77, "PBEsol": 1.33, "LDA": 1.59, "HSE06": 2.61}, "last_filled_and_first_empty_levels'_shifts_from_the_wurtzite_phase_eV": {"HSE06": [0.54, -0.02]}}, "rock salt": {"search": "PET-MAD relaxed 51 starts, of which 51 kept this phase, and r²SCAN+rVV10 refined 2.", "r²SCAN+rVV10": {"a_A": 4.259, "volume_per_cation_site_A3": 19.32, "by_element": {"Ga": {"coordination": 5.9, "bond_A": 2.113, "bader_charge_e": 1.74}, "Hf": {"coordination": 6.0, "bond_A": 2.177, "bader_charge_e": 2.46}, "Ca": {"coordination": 6.0, "bond_A": 2.301, "bader_charge_e": 1.43}, "N": {"coordination": 5.8, "bond_A": 2.12, "bader_charge_e": -1.75}}}, "r²SCAN": {"a_A": 4.269}, "PBEsol": {"a_A": 4.268}, "LDA": {"a_A": 4.229}, "gap_eV": {"r²SCAN+rVV10": 1.16, "r²SCAN": 1.13, "PBEsol": 0.58, "LDA": 0.63, "HSE06": 1.9}, "last_filled_and_first_empty_levels'_shifts_from_the_wurtzite_phase_eV": {"HSE06": [0.22, -1.04]}}, "zinc blende": {"search": "PET-MAD relaxed 51 starts, of which 51 kept this phase, and r²SCAN+rVV10 refined 2.", "r²SCAN+rVV10": {"a_A": 4.538, "volume_per_cation_site_A3": 23.37, "by_element": {"Ga": {"coordination": 4.0, "bond_A": 1.95, "bader_charge_e": 1.64}, "Hf": {"coordination": 4.0, "bond_A": 2.037, "bader_charge_e": 2.32}, "Ca": {"coordination": 4.0, "bond_A": 2.226, "bader_charge_e": 1.43}, "N": {"coordination": 3.9, "bond_A": 1.957, "bader_charge_e": -1.66}}}, "r²SCAN": {"a_A": 4.548}, "PBEsol": {"a_A": 4.545}, "LDA": {"a_A": 4.503}, "gap_eV": {"r²SCAN+rVV10": 1.64, "r²SCAN": 1.64, "PBEsol": 1.22, "LDA": 1.43, "HSE06": 2.54}, "last_filled_and_first_empty_levels'_shifts_from_the_wurtzite_phase_eV": {"HSE06": [0.44, -0.18]}}}, "r²SCAN+rVV10_structure_of_the_wurtzite_phase": {"cell_A": [[9.655, 0.0, 0.0], [0.0, 11.149, 0.0], [0.0, 0.0, 10.407]], "fractional_positions": {"Ga": "0.9995 0.0017 0.0003; 0.1660 0.2503 0.9979; 0.0008 0.1668 0.2503; 0.1599 0.4142 0.2468; 0.9986 0.9991 0.5004; 0.1628 0.2512 0.5005; 0.9999 0.1671 0.7494; 0.1629 0.4172 0.7510; 0.9991 0.4999 0.9990; 0.1649 0.7494 0.9993; 0.0036 0.6659 0.2520; 0.1622 0.9162 0.2488; 0.9923 0.4994 0.5035; 0.1592 0.7535 0.5018; 0.9997 0.6653 0.7496; 0.1638 0.9167 0.7557; 0.3325 0.0002 0.0003; 0.5012 0.2486 0.0037; 0.3309 0.1715 0.2477; 0.5031 0.4102 0.2481; 0.5034 0.2458 0.4980; 0.3331 0.1606 0.7529; 0.3330 0.5001 0.0075; 0.4974 0.7507 0.9945; 0.3283 0.6724 0.2480; 0.5016 0.9203 0.2481; 0.5044 0.7537 0.5044; 0.3283 0.6703 0.7495; 0.4997 0.9171 0.7541; 0.6683 0.0003 0.9995; 0.8333 0.2485 0.9990; 0.6691 0.1644 0.2504; 0.8375 0.4114 0.2512; 0.6711 0.9975 0.5004; 0.8334 0.2473 0.5009; 0.6666 0.1605 0.7481; 0.8355 0.4159 0.7509; 0.6679 0.4973 0.0005; 0.8372 0.7526 0.9963; 0.8369 0.9220 0.2520; 0.6770 0.4990 0.5040; 0.8367 0.7531 0.5035; 0.6716 0.6685 0.7507; 0.8361 0.9179 0.7504", "Ca": "0.3352 0.0047 0.4961; 0.4985 0.4130 0.7496", "Hf": "0.3288 0.5011 0.4859; 0.6674 0.6695 0.2476", "N": "0.9996 0.0030 0.1871; 0.1634 0.2512 0.1847; 0.9996 0.1654 0.4389; 0.1498 0.4157 0.4342; 0.0006 0.0017 0.6895; 0.1674 0.2505 0.6900; 0.9999 0.1671 0.9375; 0.1674 0.4181 0.9404; 0.9978 0.5011 0.1871; 0.1643 0.7493 0.1865; 0.9968 0.6631 0.4400; 0.1453 0.9076 0.4305; 0.9994 0.4989 0.6907; 0.1624 0.7525 0.6901; 0.9997 0.6657 0.9380; 0.1639 0.9156 0.9447; 0.3317 0.0014 0.1926; 0.5031 0.2458 0.1907; 0.3307 0.1963 0.4277; 0.5137 0.4161 0.4408; 0.3302 0.9943 0.7119; 0.4994 0.2238 0.6795; 0.3334 0.1680 0.9428; 0.4988 0.4171 0.9653; 0.3320 0.5007 0.2019; 0.4918 0.7529 0.1831; 0.3328 0.6792 0.4364; 0.5242 0.9060 0.4292; 0.3102 0.5119 0.6762; 0.5005 0.7487 0.6923; 0.3316 0.6654 0.9390; 0.5016 0.9168 0.9430; 0.6697 0.9996 0.1866; 0.8345 0.2482 0.1878; 0.6700 0.1633 0.4372; 0.8346 0.4124 0.4377; 0.6691 0.9943 0.6894; 0.8324 0.2491 0.6892; 0.6668 0.1662 0.9378; 0.8337 0.4152 0.9398; 0.6710 0.4947 0.1915; 0.8423 0.7553 0.1867; 0.6702 0.6654 0.4431; 0.8351 0.9164 0.4390; 0.6880 0.5103 0.6853; 0.8368 0.7531 0.6907; 0.6681 0.6668 0.9436; 0.8345 0.9177 0.9385"}}, "run_times": ["one phase's search with PET-MAD, and its r²SCAN+rVV10 relaxations in our DFT code, 6 runs (96 atoms): 102 to 183 s each on 8 vCPUs (AMD EPYC, Intel Xeon).", "one route's r²SCAN+rVV10 relaxations and elastic bands in our DFT code, with starts and steps from PET-MAD (96 atoms): 1,191 s on 8 vCPUs (Intel Xeon).", "r²SCAN+rVV10 single points in our DFT code, with a search for lower electronic states and Bader charges (96 atoms): 1,937 s on 8 vCPUs (Intel Xeon).", "the phases, bands and saddle relaxed again in r²SCAN, in our DFT code, with steps from PET-MAD (96 atoms): 888 s on 8 vCPUs (Intel Xeon).", "r²SCAN single points in our DFT code, with a search for lower electronic states (96 atoms): 603 s on 8 vCPUs (Intel Xeon).", "the phases, bands and saddle relaxed again in PBEsol, in our DFT code, with steps from PET-MAD (96 atoms): 742 s on 8 vCPUs (Intel Xeon).", "PBEsol single points in our DFT code, with a search for lower electronic states (96 atoms): 152 s on 8 vCPUs (AMD EPYC).", "the phases, bands and saddle relaxed again in LDA, in our DFT code, with steps from PET-MAD (96 atoms): 859 s on 8 vCPUs (Intel Xeon).", "LDA single points in our DFT code, with a search for lower electronic states (96 atoms): 317 s on 8 vCPUs (Intel Xeon).", "HSE06 single points in our DFT code, with a search for lower electronic states (96 atoms): 3,001 s on 16 vCPUs (Intel Xeon)."]}